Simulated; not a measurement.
{"series": "Responses to fields and strains: GaN with 8 Ca on cation sites and 8 Si on cation sites, in a cell of 48 formula units, as a film", "what_changes": "the strain", "about": "These values are gathered from the members' own records, and the series may have further members that aren't given here. A pair of members is compared in the methods that have both. The methods disagree on it if two put it in opposite orders, each by more than any stated margin, and it's otherwise too close to tell if one is within that margin. Signs are counted likewise. A percentage is null where the mean size is within the margin. Agreement between methods doesn't show that they're right.", "quantities": [{"quantity": "the wurtzite phase's static permittivity along c", "methods_and_checks": ["DFT, for one domain at 0 K, from structures that the learned potential PET-MAD proposed. Each functional has its own relaxations. Against measurements, the static permittivity of stress-free cells in r²SCAN+rVV10 had errors of +0 to +1% (2 values) in GaN."], "members": [{"member": "-2%", "r²SCAN+rVV10": 11.84, "r²SCAN": 12.26, "PBEsol": 12.5, "LDA": 11.9}, {"member": "0%", "r²SCAN+rVV10": 11.9, "r²SCAN": 12.22, "PBEsol": 12.59, "LDA": 12.0}, {"member": "2%", "r²SCAN+rVV10": 11.85, "r²SCAN": 12.04, "PBEsol": 12.65, "LDA": 12.12}], "agreement": {"margin": 0.05, "all methods": {"on_each_member's_sign": {"agree": 3, "disagree": 0}, "on_each_pair's_order": {"agree": 0, "disagree": 2, "too_close_to_tell": 1}}, "r²SCAN against r²SCAN+rVV10": {"on_each_member's_sign": {"agree": 3, "disagree": 0}, "on_each_pair's_order": {"agree": 0, "disagree": 0, "too_close_to_tell": 3}, "mean_difference": 0.31, "mean_absolute_difference_as_percent_of_the_mean_size": 2.6, "mean_absolute_difference_in_changes_between_members_as_percent_of_their_mean_size": null}, "PBEsol against r²SCAN+rVV10": {"on_each_member's_sign": {"agree": 3, "disagree": 0}, "on_each_pair's_order": {"agree": 1, "disagree": 0, "too_close_to_tell": 2}, "mean_difference": 0.717, "mean_absolute_difference_as_percent_of_the_mean_size": 6.0, "mean_absolute_difference_in_changes_between_members_as_percent_of_their_mean_size": null}, "LDA against r²SCAN+rVV10": {"on_each_member's_sign": {"agree": 3, "disagree": 0}, "on_each_pair's_order": {"agree": 1, "disagree": 0, "too_close_to_tell": 2}, "mean_difference": 0.143, "mean_absolute_difference_as_percent_of_the_mean_size": 1.2, "mean_absolute_difference_in_changes_between_members_as_percent_of_their_mean_size": null}}}, {"quantity": "the wurtzite phase's e33, in C/m²", "methods_and_checks": ["DFT, for one domain at 0 K, from structures that the learned potential PET-MAD proposed. Each functional has its own relaxations. This quantity wasn't checked against measurements in GaN."], "members": [{"member": "-2%", "r²SCAN+rVV10": 0.38, "r²SCAN": 0.19, "PBEsol": 0.39, "LDA": 0.53}, {"member": "0%", "r²SCAN+rVV10": 0.74, "r²SCAN": 0.59, "PBEsol": 0.76, "LDA": 0.9}, {"member": "2%", "r²SCAN+rVV10": 1.1, "r²SCAN": 0.99, "PBEsol": 1.13, "LDA": 1.24}], "agreement": {"margin": 0.015, "all methods": {"on_each_member's_sign": {"agree": 3, "disagree": 0}, "on_each_pair's_order": {"agree": 3, "disagree": 0}}, "r²SCAN against r²SCAN+rVV10": {"on_each_member's_sign": {"agree": 3, "disagree": 0}, "on_each_pair's_order": {"agree": 3, "disagree": 0}, "mean_difference": -0.15, "mean_absolute_difference_as_percent_of_the_mean_size": 20.3, "mean_absolute_difference_in_changes_between_members_as_percent_of_their_mean_size": 11.1}, "PBEsol against r²SCAN+rVV10": {"on_each_member's_sign": {"agree": 3, "disagree": 0}, "on_each_pair's_order": {"agree": 3, "disagree": 0}, "mean_difference": 0.02, "mean_absolute_difference_as_percent_of_the_mean_size": 2.7, "mean_absolute_difference_in_changes_between_members_as_percent_of_their_mean_size": 2.8}, "LDA against r²SCAN+rVV10": {"on_each_member's_sign": {"agree": 3, "disagree": 0}, "on_each_pair's_order": {"agree": 3, "disagree": 0}, "mean_difference": 0.15, "mean_absolute_difference_as_percent_of_the_mean_size": 20.3, "mean_absolute_difference_in_changes_between_members_as_percent_of_their_mean_size": 2.8}}}, {"quantity": "the wurtzite phase's d33 with its plane clamped, in pm/V", "methods_and_checks": ["DFT, for one domain at 0 K, from structures that the learned potential PET-MAD proposed. Each functional has its own relaxations. This quantity wasn't checked against measurements in GaN."], "members": [{"member": "-2%", "r²SCAN+rVV10": 1.19, "r²SCAN": 0.62, "PBEsol": 1.3, "LDA": 1.64}, {"member": "0%", "r²SCAN+rVV10": 2.56, "r²SCAN": 2.07, "PBEsol": 2.8, "LDA": 3.06}, {"member": "2%", "r²SCAN+rVV10": 4.15, "r²SCAN": 3.8, "PBEsol": 4.57, "LDA": 4.7}], "agreement": {"margin": 0.05, "all methods": {"on_each_member's_sign": {"agree": 3, "disagree": 0}, "on_each_pair's_order": {"agree": 3, "disagree": 0}}, "r²SCAN against r²SCAN+rVV10": {"on_each_member's_sign": {"agree": 3, "disagree": 0}, "on_each_pair's_order": {"agree": 3, "disagree": 0}, "mean_difference": -0.47, "mean_absolute_difference_as_percent_of_the_mean_size": 17.8, "mean_absolute_difference_in_changes_between_members_as_percent_of_their_mean_size": 7.4}, "PBEsol against r²SCAN+rVV10": {"on_each_member's_sign": {"agree": 3, "disagree": 0}, "on_each_pair's_order": {"agree": 3, "disagree": 0}, "mean_difference": 0.257, "mean_absolute_difference_as_percent_of_the_mean_size": 9.7, "mean_absolute_difference_in_changes_between_members_as_percent_of_their_mean_size": 10.5}, "LDA against r²SCAN+rVV10": {"on_each_member's_sign": {"agree": 3, "disagree": 0}, "on_each_pair's_order": {"agree": 3, "disagree": 0}, "mean_difference": 0.5, "mean_absolute_difference_as_percent_of_the_mean_size": 19.0, "mean_absolute_difference_in_changes_between_members_as_percent_of_their_mean_size": 3.4}}}, {"quantity": "the wurtzite phase's thickness coupling kt², in %", "methods_and_checks": ["DFT, for one domain at 0 K, from structures that the learned potential PET-MAD proposed. Each functional has its own relaxations. This quantity wasn't checked against measurements in GaN."], "members": [{"member": "-2%", "r²SCAN+rVV10": 0.4, "r²SCAN": 0.1, "PBEsol": 0.5, "LDA": 0.8}, {"member": "0%", "r²SCAN+rVV10": 1.8, "r²SCAN": 1.1, "PBEsol": 1.9, "LDA": 2.5}, {"member": "2%", "r²SCAN+rVV10": 4.2, "r²SCAN": 3.4, "PBEsol": 4.4, "LDA": 5.2}], "agreement": {"margin": 0.15, "all methods": {"on_each_member's_sign": {"agree": 2, "disagree": 0, "too_close_to_tell": 1}, "on_each_pair's_order": {"agree": 3, "disagree": 0}}, "r²SCAN against r²SCAN+rVV10": {"on_each_member's_sign": {"agree": 2, "disagree": 0, "too_close_to_tell": 1}, "on_each_pair's_order": {"agree": 3, "disagree": 0}, "mean_difference": -0.6, "mean_absolute_difference_as_percent_of_the_mean_size": 28.1, "mean_absolute_difference_in_changes_between_members_as_percent_of_their_mean_size": 13.2}, "PBEsol against r²SCAN+rVV10": {"on_each_member's_sign": {"agree": 3, "disagree": 0}, "on_each_pair's_order": {"agree": 3, "disagree": 0}, "mean_difference": 0.133, "mean_absolute_difference_as_percent_of_the_mean_size": 6.2, "mean_absolute_difference_in_changes_between_members_as_percent_of_their_mean_size": 2.6}, "LDA against r²SCAN+rVV10": {"on_each_member's_sign": {"agree": 3, "disagree": 0}, "on_each_pair's_order": {"agree": 3, "disagree": 0}, "mean_difference": 0.7, "mean_absolute_difference_as_percent_of_the_mean_size": 32.8, "mean_absolute_difference_in_changes_between_members_as_percent_of_their_mean_size": 15.8}}}, {"quantity": "the wurtzite phase's C33, in GPa", "methods_and_checks": ["DFT, for one domain at 0 K, from structures that the learned potential PET-MAD proposed. Each functional has its own relaxations. Against measurements, the stiffness of stress-free cells in r²SCAN+rVV10 had errors of −2 to +5% (5 values) in GaN."], "members": [{"member": "-2%", "r²SCAN+rVV10": 317.0, "r²SCAN": 308.0, "PBEsol": 301.0, "LDA": 324.0}, {"member": "0%", "r²SCAN+rVV10": 289.0, "r²SCAN": 282.0, "PBEsol": 273.0, "LDA": 293.0}, {"member": "2%", "r²SCAN+rVV10": 265.0, "r²SCAN": 260.0, "PBEsol": 247.0, "LDA": 265.0}], "agreement": {"margin": 1.5, "all methods": {"on_each_member's_sign": {"agree": 3, "disagree": 0}, "on_each_pair's_order": {"agree": 3, "disagree": 0}}, "r²SCAN against r²SCAN+rVV10": {"on_each_member's_sign": {"agree": 3, "disagree": 0}, "on_each_pair's_order": {"agree": 3, "disagree": 0}, "mean_difference": -7.0, "mean_absolute_difference_as_percent_of_the_mean_size": 2.4, "mean_absolute_difference_in_changes_between_members_as_percent_of_their_mean_size": 7.7}, "PBEsol against r²SCAN+rVV10": {"on_each_member's_sign": {"agree": 3, "disagree": 0}, "on_each_pair's_order": {"agree": 3, "disagree": 0}, "mean_difference": -16.7, "mean_absolute_difference_as_percent_of_the_mean_size": 5.7, "mean_absolute_difference_in_changes_between_members_as_percent_of_their_mean_size": 3.8}, "LDA against r²SCAN+rVV10": {"on_each_member's_sign": {"agree": 3, "disagree": 0}, "on_each_pair's_order": {"agree": 3, "disagree": 0}, "mean_difference": 3.67, "mean_absolute_difference_as_percent_of_the_mean_size": 1.3, "mean_absolute_difference_in_changes_between_members_as_percent_of_their_mean_size": 13.5}}}]}